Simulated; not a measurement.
{"formula": "Ca3GeS4", "space_group": "Pmm2", "property": "Raman spectrum", "method": {"name": "harmonic modes at Γ, from force constants, Born charges and Raman tensors by perturbation theory in r²SCAN, with Placzek's formula for a powder's areas at 532 nm and 300 K, off resonance", "program": "The DFT code, with our own scripts for the modes, their symmetries and their areas", "known_error": "In our tests on 40 insulators, half of 110 measured Raman lines were met within 1.4%, and nine in ten within 7%; the line of largest area was the one that is measured strongest in 8 of 10 crystals (whose spectra we took from memory), and no efficiency was set against a measured one."}, "notes": ["Strongest means of largest area. Widths aren't calculated, and a narrow line may stand taller.", "Only a few kinds of bond are examined in naming a mode's motion, so it may also stretch others.", "Stability away from Γ wasn't calculated.", "The remaining notes are on the crystal's structure and ground state.", "The gap in r²SCAN is typically 20 to 30% too narrow, by our tests."], "caution": "Some of these results are doubtful; see the notes after them.", "structure": {"cell": {"a": 3.962, "b": 11.329, "c": 4.04}, "sites": [["Ca", "1a", 0, 0, 0], ["Ca", "2h", 0.5, 0.2525, 0.4954], ["Ge", "1b", 0, 0.5, 0.0275], ["S", "1c", 0.5, 0, 0.4998], ["S", "1d", 0.5, 0.5, 0.415], ["S", "2g", 0, 0.2529, 0.9978]], "relaxed_in": "r²SCAN", "starting_structure": "a calculated one from the Open Quantum Materials Database"}, "values": {"lines_allowed_by_symmetry": 21, "strongest_line_cm-1": 61, "strongest_line_percent_of_area": 61, "strongest_line_efficiency_1e-9_per_cm_per_sr": 44000, "total_efficiency_1e-9_per_cm_per_sr": 73000, "lines": [{"frequency_cm-1": 57, "symmetry": "B2", "area_percent_of_strongest": 37, "kinetic_energy_and_motion": "Ge 62%, S 36%; stretches Ge–S"}, {"frequency_cm-1": 61, "symmetry": "B1", "area_percent_of_strongest": 100, "kinetic_energy_and_motion": "Ge 55%, S 43%; stretches Ge–S"}, {"frequency_cm-1": 72, "symmetry": "A1", "area_percent_of_strongest": 2, "kinetic_energy_and_motion": "Ge 41%, S 38%, Ca 21%"}, {"frequency_cm-1": 75, "symmetry": "B1", "area_percent_of_strongest": 5, "kinetic_energy_and_motion": "S 58%, Ge 21%, Ca 21%"}, {"frequency_cm-1": 82, "symmetry": "B2", "area_percent_of_strongest": "<1", "kinetic_energy_and_motion": "Ca 58%, S 42%"}, {"frequency_cm-1": 83, "symmetry": "A2", "area_percent_of_strongest": "<1", "kinetic_energy_and_motion": "Ca 59%, S 41%"}, {"frequency_cm-1": 111, "symmetry": "B1", "area_percent_of_strongest": 5, "kinetic_energy_and_motion": "Ca 58%, S 41%"}, {"frequency_cm-1": 114, "symmetry": "A1", "area_percent_of_strongest": 2, "kinetic_energy_and_motion": "Ca 60%, S 39%"}, {"frequency_cm-1": 174, "symmetry": "B2", "area_percent_of_strongest": "<1", "kinetic_energy_and_motion": "Ca 62%, S 34%"}, {"frequency_cm-1": 177, "symmetry": "A1", "area_percent_of_strongest": "<1", "kinetic_energy_and_motion": "Ca 57%, S 42%"}, {"frequency_cm-1": 193, "symmetry": "B2", "area_percent_of_strongest": "<1", "kinetic_energy_and_motion": "Ca 59%, S 37%"}, {"frequency_cm-1": 215, "symmetry": "A1", "area_percent_of_strongest": 11, "kinetic_energy_and_motion": "S 62%, Ge 33%; stretches Ge–S"}, {"frequency_cm-1": 240, "symmetry": "B1", "area_percent_of_strongest": "<1", "kinetic_energy_and_motion": "S 57%, Ca 43%"}, {"frequency_cm-1": 242, "symmetry": "A1", "area_percent_of_strongest": "<1", "kinetic_energy_and_motion": "S 57%, Ca 43%"}, {"frequency_cm-1": 243, "symmetry": "A2", "area_percent_of_strongest": "<1", "kinetic_energy_and_motion": "S 59%, Ca 41%"}, {"frequency_cm-1": 243, "symmetry": "B2", "area_percent_of_strongest": "<1", "kinetic_energy_and_motion": "S 58%, Ca 42%"}, {"frequency_cm-1": 245, "symmetry": "B1", "area_percent_of_strongest": "<1", "kinetic_energy_and_motion": "S 61%, Ca 39%"}, {"frequency_cm-1": 248, "symmetry": "A1", "area_percent_of_strongest": "<1", "kinetic_energy_and_motion": "S 61%, Ca 38%"}, {"frequency_cm-1": 252, "symmetry": "B2", "area_percent_of_strongest": "<1", "kinetic_energy_and_motion": "S 76%, Ca 23%"}, {"frequency_cm-1": 269, "symmetry": "A1", "area_percent_of_strongest": "<1", "kinetic_energy_and_motion": "S 62%, Ca 38%"}, {"frequency_cm-1": 282, "symmetry": "B2", "area_percent_of_strongest": "<1", "kinetic_energy_and_motion": "S 77%, Ca 17%"}], "optical_modes_by_where_symmetry_allows_them": {"Raman": "2A2", "Raman and infrared": "7A1 + 5B1 + 7B2"}, "mean_electronic_permittivity": 6.75}, "ground_state": {"method": "r²SCAN", "program": "dft", "energy_above_hull_meV_per_atom": 61, "magnetic_order": "none"}, "notes_on_the_results": {"notes": ["In the vibration at 61 cm⁻¹, with the largest move of an atom taken as 0.1 Å, the first-order changes of length include −0.14 to +0.14 Å for Ge–S (2.52 to 2.80 Å long, and changing most at 2.52).", "For the three strongest lines, the sites with at least 15% of the kinetic energy are: Ge (55%) and S2 (42%) in the B1 line at 61 cm⁻¹; Ge (62%) and S3 (24%) in the B2 line at 57 cm⁻¹; S2 (61%) and Ge (33%) in the A1 line at 215 cm⁻¹. An element's sites are numbered in the structure's order.", "With a least direct gap of only 1.36 eV in r²SCAN, the Raman strengths are rough, and in our test a gap of 1.2 eV gave ZnO the wrong strongest line. They grow fast as a gap narrows, so any error in the gap shows in them, and a laser of 2.33 eV that is near the real gap, or above it, gives other strengths, by resonance.", "Polar modes are given at their transverse frequencies, with only the Raman area that is scattered within about 15 cm⁻¹ of those. Their longitudinal and oblique waves scatter at other frequencies, up to 332 cm⁻¹, and are left out of the lines, the total and the shares."]}, "run_times": {"this_property": ["r²SCAN DFPT Γ-point phonons, permittivity and Born charges with their ground state (8 atoms, 120 k-points, 360-point k-mesh for the density and further k-points of its own for the field's response): 68 s on 16 vCPUs (Intel Xeon).", "r²SCAN DFPT Γ-point phonons with their ground state (8 atoms, 486 k-points): 54 s on 16 vCPUs (Intel Xeon).", "r²SCAN DFPT Raman tensors and χ⁽²⁾ with their ground state (8 atoms, 72 k-points, 1,440-point k-mesh for the density and further k-points of its own for the field's response): 8.8 min on 16 vCPUs (Intel Xeon).", "Together these used 2.9 vCPU-hours."]}}